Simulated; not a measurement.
{"formula": "Sr3PdZn3", "space_group": "C2/m", "property": "orbital make-up of the electronic states", "method": {"name": "r²SCAN, with Löwdin's projections of the states", "program": "our DFT code", "known_error": "In our tests on 61 crystals, our DFT code and VASP agreed within 0.05 eV on a centre and 1 point on a share nine times in ten, but another choice of orbitals often changes a share by 10 to 60% of itself, and typically moves a centre by 0.1 eV, or by 0.3 for an early metal's d and 0.7 for a metal's p."}, "notes": ["Our DFT code projects the states on free atoms' orbitals, made orthogonal by Löwdin's method, and our own script averages over energy, so counts and shares are approximate.", "A shell's centre is the mean energy of the middle 80% of its filled states, over all its element's atoms, and its marks are the means around their 10% and 90% points. Its count includes its share of the bonds, so a formally empty shell has one too.", "In our tests against measurement (in arXiv:1505.05245 and arXiv:2007.11150), r²SCAN put the d states of Zn and Cd 1.6 to 3.2 eV too high.", "Energies are from the Fermi level, and states are counted down to −12 eV, or −17 for Zn 3d. A shell may have gaps between its marks, so its centre is a mean and needn't be a level. Weight in a distant band can pull a mark far out, and the centre too.", "Densities of states are of both spins, and are converged to about 5%, except beside narrow peaks and in dips. Those at the Fermi level are averaged over about 0.1 eV, so beside a steep edge they take in its tail.", "The empty d shell of Sr is projected on for the shares, and not for the counts.", "The d shell of Sr is wide enough to take in part of the neighbours' states, so its weight at the Fermi level can be too high."], "caution": "Some of these results are doubtful; see the notes after them.", "structure": {"cell": {"a": 11.487, "b": 4.486, "c": 15.725, "beta": 108.16}, "sites": [["Sr", "4i", 0.0252, 0, 0.3897], ["Sr", "4i", 0.1088, 0, 0.9211], ["Sr", "4i", 0.2503, 0, 0.2396], ["Pd", "4i", 0.2685, 0, 0.6116], ["Zn", "4i", 0.3246, 0, 0.462], ["Zn", "4i", 0.4083, 0, 0.9214], ["Zn", "4i", 0.4473, 0, 0.7641]], "relaxed_in": "r²SCAN", "starting_structure": "a calculated one from the Alexandria database"}, "values": {"filled_shells": {"Pd 4d": {"electrons_per_atom": 9.7, "centre_eV": -3.0, "lower_mark_eV": -4.0, "upper_mark_eV": -2.3}, "Zn 3d": {"electrons_per_atom": 10.0, "centre_eV": -7.34, "lower_mark_eV": -7.5, "upper_mark_eV": -7.1}}, "states_at_the_fermi_level_per_eV_per_atom": 0.61, "mean_states_per_eV_per_atom_in_ranges_from_the_fermi_level": {"−1.5 to 0 eV": 0.46, "−0.3 to 0 eV": 0.62, "0 to 0.3 eV": 0.65, "0 to 1.5 eV": 0.75}, "shares_at_the_fermi_level_percent": {"Sr 4d": 52, "Pd 4d": 3, "the rest": 45}, "states_at_the_fermi_level_per_eV_per_atom_of_its_element": {"Sr 4d": 0.74, "Pd 4d": 0.12, "Zn 3d": 0.005}}, "ground_state": {"method": "r²SCAN", "program": "our DFT code", "energy_above_hull_meV_per_atom": 13, "magnetic_order": "none"}, "notes_on_the_results": {"notes": ["Within 1.5 eV of the Fermi level the density of states, per eV and atom and averaged over about 0.1 eV, is highest (1.01) at +0.85 eV. Within 1.5 eV of the Fermi level it is lowest (0.31) at the lower end of that range.", "The rest of the states lies in shells that aren't named, such as most elements' outer s, or in no orbital, as between the atoms. At the Fermi level it is so large that the named shells are a poor description. Most metals' empty p shells aren't projected on, so their neighbours' counts and shares take in part of that weight."]}, "run_times": {"this_property": ["Our DFT code, r²SCAN single point with density of states, 2 runs (14 atoms, 9×9×9 k-mesh, 16×16×16 k-mesh for the density of states): 3.7 to 4.0 min each on 16 vCPUs (AMD EPYC).", "Of these, the runs added for the analysis of the shells (methods run: r²SCAN) used 59 vCPU-minutes.", "Of these, the runs added for the analysis of the Fermi level (methods run: r²SCAN) used 65 vCPU-minutes.", "A calculation may also rest on runs that weren't added for it."]}}